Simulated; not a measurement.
{"formula": "ZrMn4Al", "space_group": "F-43m", "property": "surface energy and work function", "of": {"face": "(1 1 0)", "terminations": ["ZrMn2Al, with 2 Mn at 1.26 Å beneath it as cut", "2 Mn, with ZrMn2Al at 1.26 Å beneath it as cut"]}, "method": {"name": "r²SCAN on a slab", "program": "dft", "known_error": "In our r²SCAN tests on four faces of Fe and Ni, work functions were 0.25 to 1.0 eV too low, and Fe's mean surface energy matched measurement; other magnets' are untested."}, "notes": ["The slab was started in the crystal's magnetic order, and no other was tried at the face.", "The surface stress is rough: in our test on one face of a metal, it went from 0.8 to 1.9 N/m with the mesh and the thickness.", "The moments are sizes, for each element's outermost atoms, however deep those lie. Each is within a sphere whose radius is about 0.4 of its atom's shortest bond, so a change in that bond at the face changes the value by that alone.", "The cut breaks 19.8 Mn–Al (2.87 to 2.97 Å), 19.8 Zr–Mn (2.94 to 2.95 Å), 17.0 Mn–Mn (2.45 to 2.55 Å) and 5.7 Zr–Al (3.07 Å) bonds per nm², for the two new faces together.", "The slab's two sides differ, so its energy and stress are their means, and any pair of numbers is in the order of the terminations.", "The slab is bare and stoichiometric. A learned potential (PET-OMat) chose its cut and starting positions, from which r²SCAN relaxed it, with its middle held. A reconstruction may have been missed, and no other thickness was tried.", "The remaining notes are on the crystal's structure and ground state.", "r²SCAN can give a metal moments that are too large, or that the real one lacks, and can choose the wrong order."], "caution": "The crystal's structure or ground state is in some doubt; see the notes after the results.", "structure": {"cell": {"a": 7.09}, "sites": [["Zr", "4a", 0, 0, 0], ["Mn", "16e", 0.6235, 0.6235, 0.6235], ["Al", "4c", 0.25, 0.25, 0.25]], "relaxed_in": "r²SCAN", "starting_structure": "a calculated one from the Alexandria database", "slab": {"atoms": 36, "thickness_A": 15.1, "surface_cell": {"a": 5.04, "b": 7.0, "gamma": 90.0}}}, "values": {"mean_surface_energy_J_per_m2": 1.72, "work_function_eV": [3.86, 3.77], "mean_tensile_surface_stress_averaged_over_directions_N_per_m": 0.4, "outer_atoms_move_out_from_slab_middle_A": [{"Mn": 0.14, "Zr": -0.09, "Al": -0.3}, {"Mn": 0.16}], "moment_within_spheres_of_topmost_atoms_μB": [{"Mn": 3.71}, {"Mn": 4.16}], "their_moment_within_spheres_in_the_crystal_μB": [{"Mn": 2.87}, {"Mn": 2.87}]}, "ground_state": {"method": "r²SCAN", "program": "dft", "energy_above_hull_meV_per_atom": 82, "magnetic_order": "antiferromagnetic"}, "notes_on_the_results": {"notes": ["Another cut of this face gives 1.67 J/m².", "The remaining notes are on the crystal's structure and ground state.", "In its magnetic order, a distortion strains the crystal by up to 1.3% and shifts atoms by up to 0.04 Å, which is averaged out in the structure that is given."]}, "run_times": {"this_property": ["The learned potential PET-OMat, first guess at the structure, which DFT may not use (12 atoms): 11 s on 4 vCPUs (AMD EPYC).", "The learned potential PET-OMat, screening and relaxations of candidate slabs, 3 runs (at most 96 atoms): from 53 s (1 face) to 1.9 min (7 faces) on 16 vCPUs, summing to 3.8 min.", "r²SCAN relaxation in a fixed cell, 6 runs (spin-polarised, cell with vacuum): from 1.9 min (36 atoms, 48 k-points, 6 steps) to 8.5 min (36 atoms, 48 k-points, 8 steps) on 16 vCPUs, summing to 29 min.", "r²SCAN single point, 11 runs (spin-polarised): from 48 s (12 atoms, 1,210 k-points) to 5.2 min (36 atoms, 88 k-points, cell with vacuum) on 16 vCPUs, summing to 29 min.", "Together these used 17 vCPU-hours.", "These runs were for 6 cuts of its faces together."]}}